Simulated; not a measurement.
{"material": "AlN with Mg on 16.7% of the cation sites and Ti on 16.7% of the cation sites, as a (0001) film at -3% biaxial strain", "series": ["AlN with n Mg on cation sites and n Ti on cation sites, in a cell of 48 formula units, as a film at -3% strain: the number n changes", "AlN with 8 Mg on cation sites and 8 Ti on cation sites, in a cell of 48 formula units, as a film: the strain changes", "AlN with 8 X on cation sites and 8 Ti on cation sites, in a cell of 48 formula units, as a film at -3% strain: the element X changes", "AlN with 8 Mg on cation sites and 8 X on cation sites, in a cell of 48 formula units, as a film at -3% strain: the element X changes"], "method": "Plane-wave PAW DFT in our DFT code, with static nuclei, in a neutral periodic cell of 48 formula units, Al32Mg8Ti8N48. Structures were searched with the learned potential PET-MAD, which also proposed the steps, and relaxed on r²SCAN+rVV10's forces at the k-point (¼, ¼, ¼). Values in r²SCAN, PBEsol and LDA are each relaxed again in that functional, on its own lattice, and HSE06's are single points on the r²SCAN+rVV10 structures. Energies, gaps and charges are taken on four k-points that include Γ, after a search for lower electronic states, which also tries spin in the main method, and in the others if the gap is narrow. A gap is between the last filled and the first empty level there, a defect's included. The smooth cutoff is centred at 570 eV, or 510 eV in HSE06. The film is a bulk cell with no surfaces, whose plane is held at this strain from the same composition's stress-free wurtzite phase (positive is tensile). Its height is free. The cations are in one fixed quasi-random arrangement. Coordinations are Hoppe's effective ones, with their weighted bond lengths. The dopants' and vacancies' sites aren't searched again in the reversed state, so it can differ in energy. Uniform reversal is a climbing elastic band on which the columns of atoms along c are held in step. The atoms are otherwise free. A barrier is its top over the starting state. That top wasn't tested for a second unstable direction, so a lower way may lie beside it. The polarisation is half the charge that a reversal moves along c, by Berry phases. Those phases, and the images' and the reversed state's energies, are at (¼, ¼, ¼). The steepest slope is the field along c at which the band's own path would run downhill throughout. Nothing is relaxed in a field, so it only estimates the intrinsic coercive field. Real films switch by nuclei and moving walls, at lower fields. The free path holds no atoms, and its barrier depends on the cell's size. It was searched with PET-MAD, on which its way between the saddles rests. The other methods have only the saddle that is highest in the main one.", "known_errors": ["The checks against measurements give mean differences, for r²SCAN+rVV10 unless another method is named. Our marks were set beforehand. A value's is in brackets, and changes between compositions or stresses have to be within 50% of their size, with 80% going the right way.", "The polarisation, against the remanent one of AlScN, AlBN, AlYN, AlGdN, GaScN and ZnMgO films: 7% off on 15 values (mark 10%); the changes are 37% off; 6 of 6 go the right way. This met our marks.", "The steepest slope of a uniform reversal's energy against its polarisation, in stress-free cells, against alloy films' coercive fields: 4.0 times as large on 9 values (mark 50%). This missed our marks. In clamped AlScN it's 6 times. Films switch by nuclei and moving walls.", "That slope's relative changes, against those of coercive fields: the changes are 39% off; 12 of 14 go the right way. This met our marks.", "Barriers have no measured values. Other dopants weren't checked, nor the effects of vacancies.", "VASP's r²SCAN+rVV10 differs by 1% on 6 barriers (of 228 meV per formula unit on average).", "In undoped crystals, on 24 barriers (of 409 meV per formula unit on average), the differences from the RPA are 3% for r²SCAN+rVV10, 4% for r²SCAN, 8% for PBEsol, 4% for LDA and 2% for HSE06.", "The free path is searched twice, the second time harder, and the lower sound one is kept. ", "Our DFT code warns that the Berry phases' mesh is coarse, but 2×2×4 k-points changed 7 polarisations by 0.2% at most.", "Another quasi-random arrangement of the dopants changed 12 uniform barriers by 4% on average, and 19 meV per formula unit at most."], "starting_state": {"r²SCAN+rVV10": {"a_A": 3.09, "c_A": 5.131, "c_over_a": 1.661, "mean_u": 0.3754, "least_and_most_buckling_of_a_column_A": [0.52, 0.73], "volume_per_cation_site_A3": 21.22, "by_element": {"Al": {"coordination": 3.9, "bond_A": 1.87, "bader_charge_e": 2.5}, "Mg": {"coordination": 3.9, "bond_A": 2.016, "bader_charge_e": 1.69}, "Ti": {"coordination": 3.9, "bond_A": 1.899, "bader_charge_e": 2.02}, "N": {"coordination": 3.9, "bond_A": 1.892, "bader_charge_e": -2.29}}, "mean_stress_in_the_plane_GPa": -12.2}, "gap_eV": {"r²SCAN+rVV10": 1.7, "HSE06": 2.6}}, "uniform_reversal": {"by the layered hexagonal structure": {"motion": "Each buckled layer flattens, and buckles the other way.", "barrier_meV_per_formula_unit": {"r²SCAN+rVV10": 499.5, "r²SCAN": 503.5, "PBEsol": 460.6, "LDA": 465.2, "HSE06": 495.0}, "polarisation_uC_per_cm2": {"r²SCAN+rVV10": 140.3, "r²SCAN": 139.9, "PBEsol": 139.6, "LDA": 141.8}, "steepest_slope_as_a_field_there_and_back_MV_per_cm": {"r²SCAN+rVV10": [40.8, 39.4], "r²SCAN": [40.6, 39.3], "PBEsol": [38.1, 36.8], "LDA": [39.3, 37.8]}, "reversed_state's_energy_meV_per_formula_unit": {"r²SCAN+rVV10": -0.9, "r²SCAN": -0.6, "PBEsol": -0.8, "LDA": -1.0}, "r²SCAN+rVV10": {"anions'_mean_travel_against_the_cations_A": 1.277, "effective_charge_of_an_anion_over_that_travel_e": -2.91, "images": {"charge_switched_uC_per_cm2": [0.0, 6.9, 19.9, 41.8, 71.4, 104.6, 138.7, 173.7, 207.9, 238.7, 260.8, 273.8, 280.6], "energy_meV_per_formula_unit": [0.0, 23.2, 92.6, 206.8, 346.1, 458.1, 499.5, 456.9, 341.8, 199.4, 87.0, 20.8, -0.9], "largest_force_left_eV_per_A": 0.07}}, "top": {"r²SCAN+rVV10": {"a_A": 3.09, "c_A": 4.57, "c_over_a": 1.479, "mean_u": 0.4992, "least_and_most_buckling_of_a_column_A": [-0.01, 0.01], "volume_per_cation_site_A3": 18.89, "by_element": {"Al": {"coordination": 3.2, "bond_A": 1.774, "bader_charge_e": 2.52}, "Mg": {"coordination": 3.5, "bond_A": 1.901, "bader_charge_e": 1.69}, "Ti": {"coordination": 3.6, "bond_A": 1.845, "bader_charge_e": 2.02}, "N": {"coordination": 3.3, "bond_A": 1.802, "bader_charge_e": -2.3}}, "mean_stress_in_the_plane_GPa": -52.5}, "gap_eV": {"r²SCAN+rVV10": 0.79, "HSE06": 1.61}}}}, "lowest_free_path_found": {"search": "PET-MAD relaxed 10 paths, towards 1 reversed state. The one that was kept, by its r²SCAN+rVV10 top, began as the route by the layered hexagonal structure, taken by single columns. It has 23 high summits in PET-MAD, of which r²SCAN+rVV10 refined 1.", "barrier_meV_per_formula_unit": {"r²SCAN+rVV10": 83.6, "r²SCAN": 80.3, "PBEsol": 80.0, "LDA": 83.0, "HSE06": 79.2}, "r²SCAN+rVV10": {"barrier_eV_per_cell": 4.01, "barrier_over_the_lowest_uniform_one": 0.17, "columns_at_the_top": {"under a fifth of the way": 17, "on their way": 2, "over four fifths of the way": 5}}, "top": {"r²SCAN+rVV10": {"a_A": 3.09, "c_A": 5.196, "c_over_a": 1.682, "mean_u": 0.4338, "least_and_most_buckling_of_a_column_A": [-0.77, 0.74], "volume_per_cation_site_A3": 21.48, "by_element": {"Al": {"coordination": 3.9, "bond_A": 1.861, "bader_charge_e": 2.5}, "Mg": {"coordination": 3.8, "bond_A": 2.012, "bader_charge_e": 1.69}, "Ti": {"coordination": 3.9, "bond_A": 1.891, "bader_charge_e": 2.03}, "N": {"coordination": 3.8, "bond_A": 1.883, "bader_charge_e": -2.29}}, "mean_stress_in_the_plane_GPa": -13.9}, "gap_eV": {"r²SCAN+rVV10": 1.83, "HSE06": 2.75}}}, "changes": {"from": "AlN with Mg on 16.7% of the cation sites and Ti on 16.7% of the cation sites, as a (0001) film at 0% biaxial strain", "the barrier to uniform reversal by the layered hexagonal structure, in meV per formula unit": {"r²SCAN+rVV10": 246.5, "r²SCAN": 241.5, "PBEsol": 240.6, "LDA": 251.2, "HSE06": 241.4, "methods_agree_on_the_sign": "yes"}, "the barrier on the lowest free path found, in meV per formula unit": {"r²SCAN+rVV10": 15.0, "r²SCAN": 13.6, "PBEsol": 15.5, "LDA": 16.2, "HSE06": 13.3, "methods_agree_on_the_sign": "yes"}, "the polarisation that reverses by the layered hexagonal structure, in μC/cm²": {"r²SCAN+rVV10": 15.9, "r²SCAN": 15.4, "PBEsol": 16.4, "LDA": 17.1, "methods_agree_on_the_sign": "yes"}}, "r²SCAN+rVV10_structure_at_the_top_by_the_layered_hexagonal_structure": {"cell_A": [[9.27, 0.0, 0.0], [0.0, 10.704, 0.0], [0.0, 0.0, 9.14]], "fractional_positions": {"Al": "0.0017 0.0094 0.9744; 0.1668 0.2502 0.9812; 0.0005 0.1645 0.2236; 0.9927 0.0019 0.4626; 0.1646 0.2492 0.4586; 0.0022 0.1666 0.7141; 0.1608 0.4152 0.7134; 0.9953 0.6729 0.2222; 0.1690 0.9229 0.2182; 0.9953 0.5004 0.4613; 0.9937 0.6663 0.7167; 0.1645 0.9228 0.7198; 0.3350 0.1643 0.2349; 0.4979 0.4089 0.2179; 0.5018 0.2466 0.4893; 0.3330 0.5014 0.9520; 0.5049 0.7446 0.9438; 0.5014 0.9201 0.2045; 0.5116 0.7522 0.4969; 0.5051 0.9183 0.7331; 0.8344 0.2459 0.9547; 0.6611 0.1640 0.2194; 0.6692 0.9969 0.4640; 0.8306 0.2449 0.4822; 0.6684 0.1599 0.7193; 0.8393 0.4124 0.7139; 0.6658 0.4947 0.9455; 0.8331 0.9220 0.1916; 0.6696 0.4990 0.4933; 0.8263 0.7572 0.4750; 0.6765 0.6664 0.7273; 0.8363 0.9206 0.7459", "Mg": "0.1695 0.4168 0.2234; 0.3374 0.0006 0.9634; 0.3415 0.9985 0.4744; 0.3260 0.1626 0.7039; 0.4997 0.4175 0.7202; 0.3326 0.6743 0.7188; 0.6641 0.0008 0.9728; 0.8277 0.7529 0.9630", "Ti": "0.9998 0.4973 0.9776; 0.1668 0.7550 0.9594; 0.1624 0.7545 0.4780; 0.4962 0.2495 0.9465; 0.3374 0.6697 0.2196; 0.3353 0.4984 0.4849; 0.8293 0.4085 0.2255; 0.6684 0.6637 0.2124", "N": "0.0006 0.0000 0.2187; 0.1655 0.2430 0.2202; 0.9975 0.1676 0.4653; 0.1588 0.4183 0.4680; 0.0001 0.0033 0.7178; 0.1559 0.2558 0.7186; 0.0004 0.1728 0.9718; 0.1714 0.4173 0.9683; 0.9926 0.5077 0.2115; 0.1606 0.7545 0.2194; 0.9899 0.6650 0.4652; 0.1567 0.9174 0.4643; 0.9975 0.5020 0.7264; 0.1528 0.7557 0.7173; 0.0023 0.6648 0.9723; 0.1582 0.9182 0.9727; 0.3348 0.9990 0.2191; 0.4994 0.2477 0.2144; 0.3335 0.1770 0.4615; 0.5072 0.4140 0.4665; 0.3349 0.9866 0.7176; 0.5073 0.2441 0.7227; 0.3301 0.1735 0.9767; 0.4969 0.4233 0.9701; 0.3442 0.5040 0.2295; 0.5054 0.7532 0.2210; 0.3412 0.6732 0.4608; 0.5127 0.9086 0.4613; 0.3223 0.5007 0.7045; 0.5146 0.7494 0.7202; 0.3380 0.6650 0.9781; 0.5016 0.9019 0.9749; 0.6682 0.0006 0.2210; 0.8312 0.2413 0.2199; 0.6664 0.1649 0.4681; 0.8335 0.4128 0.4647; 0.6711 0.9973 0.7143; 0.8333 0.2482 0.7164; 0.6693 0.1738 0.9693; 0.8281 0.4109 0.9748; 0.6622 0.4911 0.2207; 0.8330 0.7565 0.2222; 0.6693 0.6610 0.4610; 0.8347 0.9179 0.4669; 0.6802 0.5019 0.7178; 0.8346 0.7541 0.7150; 0.6612 0.6549 0.9777; 0.8441 0.9241 0.9691"}}, "run_times": ["one route's r²SCAN+rVV10 relaxations and elastic bands in our DFT code, with starts and steps from PET-MAD (96 atoms): 694 s on 8 vCPUs (AMD EPYC 9755).", "a search for paths with PET-MAD, and its r²SCAN+rVV10 saddles in our DFT code, 2 runs (96 atoms): 2,092 to 5,836 s each on 16 vCPUs (Intel Xeon 6975P-C, Intel Xeon Platinum 8488C).", "r²SCAN+rVV10 single points in our DFT code, with a search for lower electronic states and Bader charges (96 atoms): 617 s on 8 vCPUs (AMD EPYC 9755).", "the phases, bands and saddle relaxed again in r²SCAN, in our DFT code, with steps from PET-MAD (96 atoms): 457 s on 8 vCPUs (AMD EPYC 9755).", "r²SCAN single points in our DFT code, with a search for lower electronic states (96 atoms): 266 s on 8 vCPUs (AMD EPYC 9755).", "the phases, bands and saddle relaxed again in PBEsol, in our DFT code, with steps from PET-MAD (96 atoms): 429 s on 8 vCPUs (AMD EPYC 9755).", "PBEsol single points in our DFT code, with a search for lower electronic states (96 atoms): 265 s on 8 vCPUs (AMD EPYC 9755).", "the phases, bands and saddle relaxed again in LDA, in our DFT code, with steps from PET-MAD (96 atoms): 404 s on 8 vCPUs (AMD EPYC 9755).", "LDA single points in our DFT code, with a search for lower electronic states (96 atoms): 233 s on 8 vCPUs (AMD EPYC 9755).", "HSE06 single points in our DFT code, with a search for lower electronic states (96 atoms): 55 s on one H100.", "r²SCAN+rVV10 single points in our DFT code, with a search for lower electronic states and Berry phases (96 atoms): 440 s on 8 vCPUs (AMD EPYC 9755).", "r²SCAN single points in our DFT code, with a search for lower electronic states and Berry phases (96 atoms): 398 s on 8 vCPUs (AMD EPYC 9755).", "PBEsol single points in our DFT code, with a search for lower electronic states and Berry phases (96 atoms): 136 s on 8 vCPUs (AMD EPYC 9755).", "LDA single points in our DFT code, with a search for lower electronic states and Berry phases (96 atoms): 118 s on 8 vCPUs (AMD EPYC 9755)."]}